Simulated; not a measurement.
{"formula": "LaCuMgTe3", "space_group": "P2_1/m", "property": "electric field gradients and quadrupole couplings", "method": {"name": "r²SCAN+rVV10", "program": "dft", "known_error": "In our tests on 74 crystals, 83 quadrupole couplings of various elements lay typically 10% from the measured ones, and within 25% four times in five, though small ones can be far off."}, "notes": ["The gradients are for atoms at rest. Vzz is the tensor's principal value of largest size. A coupling is the size of eQVzz/h, for the isotope's tabulated quadrupole moment Q (Stone, IAEA, INDC(NDS)-0833, 2021). A site's number counts its element's sites in the structure's order.", "Spin–orbit coupling is left out, which can move the gradients at and beside Te. In our tests it moved some heavy elements' by next to nothing, and Bi's in Bi₂Se₃ by over half.", "The remaining notes are on the crystal's structure and ground state.", "r²SCAN+rVV10 puts Cu's and Ag's filled d levels too high, so such a compound's gap is typically 0.6 to 1.1 eV too narrow, and can close.", "With spin–orbit coupling a gap in r²SCAN+rVV10 is usually too narrow, so it needn't be nearer the real one than the gap without."], "caution": "Some of these results are doubtful; see the notes after them.", "values": {"sites": {"La": {"Vzz_1e21_V_per_m2": -5.73, "asymmetry": 0.67, "isotope": "139La", "quadrupole_coupling_size_MHz": 28.6, "highest_NQR_line_MHz": 5.83}, "Cu": {"Vzz_1e21_V_per_m2": 1.18, "asymmetry": 0.07, "Vzz_axis": "at 82° to its shortest bond (to Te)", "isotope": "63Cu", "quadrupole_coupling_size_MHz": 6.25, "highest_NQR_line_MHz": 3.13}, "Mg": {"Vzz_1e21_V_per_m2": -0.56, "asymmetry": 0.21, "isotope": "25Mg", "quadrupole_coupling_size_MHz": 2.68, "highest_NQR_line_MHz": 0.796}, "Te1": {"Vzz_1e21_V_per_m2": 8.03, "asymmetry": 0.01}, "Te2": {"Vzz_1e21_V_per_m2": -5.2, "asymmetry": 0.2}, "Te3": {"Vzz_1e21_V_per_m2": -15.6, "asymmetry": 0.83}}}, "structure": {"cell": {"a": 8.638, "b": 4.252, "c": 9.331, "beta": 102.18}, "sites": [["La", "2e", 0.1776, 0.25, 0.2485], ["Cu", "2e", 0.0659, 0.25, 0.569], ["Mg", "2e", 0.6574, 0.25, 0.1527], ["Te", "2e", 0.1039, 0.25, 0.8621], ["Te", "2e", 0.5749, 0.25, 0.8388], ["Te", "2e", 0.7589, 0.25, 0.4748]], "relaxed_in": "r²SCAN+rVV10", "starting_structure": "a calculated one from the Alexandria database"}, "ground_state": {"method": "r²SCAN+rVV10", "program": "dft", "energy_above_hull_meV_per_atom": 29, "magnetic_order": "none"}, "notes_on_the_results": {"notes": ["By Löwdin's projections, Cu's d orbitals hold 9.82 electrons, and dxy + dx²−y² − (dxz + dyz)/2 − dz² is 0.00, with z along the axis of Vzz. These counts move charge from anions to cations, so they compare only between sites with like neighbours, and to about 0.03 electron. A positive imbalance makes Vzz more positive, but uneven p orbitals, which aren't counted, often outweigh it.", "Where the asymmetry is near 1, Vzz's sign and axis say little."]}, "run_times": {"this_property": ["r²SCAN+rVV10 single point with electric field gradients (12 atoms, 120 k-points): 15 s on 16 vCPUs (AMD EPYC).", "r²SCAN+rVV10 single point (12 atoms, 120 k-points): 16 s on 16 vCPUs (AMD EPYC).", "Together these used 8.3 vCPU-minutes."]}}